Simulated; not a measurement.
{"material": "amorphous La₀.₆Ba₀.₄O₁.₃ on Ge", "family": "amorphous insulators on silicon, germanium and other cubic channels", "design": {"channel": "Ge", "host": "La", "guest": "Ba", "share": 0.4, "nitrogen": 0}, "what": "one cell of amorphous La₀.₆Ba₀.₄O₁.₃", "formula": "Ba16La24O52", "method": "Quenched from the melt with the learned potential PET-MAD, which also gave the vibrations, and relaxed with its cell in r²SCAN (our DFT code). The gap with vibrations is from one snapshot, so its difference from the gap at rest is noisy. A gap is at Γ. It passes over one filled level for every 20 anions, and up to as many empty ones that are spread over fewer than ten atoms. The optical permittivity is from r²SCAN in VASP.", "check_against_measurements": {"summary": "This method failed its check, against internal photoemission from one group on 12 channels and photoemission from seven groups on silicon. Between channels, a change in the insulator's conduction edge over the channel's valence edge was 0.68 eV off (root mean square), where 0.5 was allowed and predicting no change gives 0.70. A change of insulator was 0.69 eV off for electrons, against 0.64, and 0.87 for holes, against 0.92. Without silica, both were about twice as far off as predicting no change. Against internal photoemission, the conduction edges of insulators other than silica lay 0.5 eV too low on silicon, on average, and 0.5 eV too high on germanium. Barriers for holes were 0.7 eV too high on average, and Al₂O₃'s and HfO₂'s on silicon 0.9 to 2.3 eV too high. Nine of the alloy channels weren't compared, SiGe among them. The channel's gap, which the barrier for electrons subtracts, is unchecked, as are the density, the permittivity and the bonds.", "properties": {}}, "caveats": ["By our own rule, a cell is partly crystallised if its cations' strongest Bragg peak is over half a perfect crystal's. Glassy ones have 0.15 to 0.4 of it, and some lie between.", "The hybrid's gaps of these glasses can miss those of real films by about 2 eV either way. Silica's is 9.9 eV against a measured 8.9 (Afanas'ev and Stesmans, 2000)."], "quench_ps": 13.8, "partly_crystallised": true, "density_g_cm3": 5.509, "optical_permittivity_zz": 3.778, "gap_ev": {"r2scan": 3.046, "hse06": 3.967, "dielectric_dependent_pbe0": 4.821, "dielectric_dependent_pbe0_with_vibrations": 4.418}, "cations": {"Ba": {"anions_around": 5.312, "median_bond_angstrom": 2.705}, "La": {"anions_around": 5.708, "median_bond_angstrom": 2.416}}, "largest_force_left_ev_angstrom": 0.02, "structure_from_learned_potential": {"lattice_angstrom": [[12.514, 0.0, 0.0], [0.0, 12.514, 0.0], [0.0, 0.0, 12.514]], "sites_fractional": [["La", 0.649, 0.0752, 0.1535], ["La", 0.461, 0.3286, 0.5912], ["O", 0.5682, 0.4552, 0.693], ["O", 0.9205, 0.209, 0.991], ["Ba", 0.5431, 0.5932, 0.0499], ["O", 0.4941, 0.9032, 0.7573], ["La", 0.5048, 0.3238, 0.1136], ["O", 0.7387, 0.9414, 0.7985], ["Ba", 0.6413, 0.331, 0.8373], ["La", 0.3512, 0.2925, 0.8702], ["O", 0.9483, 0.925, 0.2558], ["O", 0.2596, 0.6679, 0.744], ["Ba", 0.8544, 0.2653, 0.6141], ["La", 0.4654, 0.843, 0.2277], ["O", 0.0858, 0.4516, 0.752], ["O", 0.7011, 0.9459, 0.2932], ["O", 0.3717, 0.2233, 0.0397], ["Ba", 0.2251, 0.5397, 0.8992], ["O", 0.3066, 0.2017, 0.5381], ["O", 0.5598, 0.9164, 0.0894], ["La", 0.2473, 0.552, 0.5657], ["O", 0.8282, 0.4519, 0.7218], ["O", 0.6148, 0.6771, 0.5503], ["O", 0.8616, 0.638, 0.487], ["O", 0.7549, 0.1777, 0.7619], ["O", 0.9216, 0.4716, 0.9909], ["O", 0.4765, 0.9008, 0.4136], ["O", 0.0906, 0.4231, 0.5257], ["La", 0.6402, 0.8298, 0.4412], ["O", 0.5345, 0.193, 0.2513], ["Ba", 0.9991, 0.3384, 0.3655], ["La", 0.12, 0.7776, 0.7161], ["La", 0.7877, 0.3543, 0.0923], ["La", 0.1723, 0.292, 0.6403], ["Ba", 0.1953, 0.2533, 0.1251], ["Ba", 0.8004, 0.593, 0.8749], ["O", 0.9606, 0.6834, 0.7503], ["O", 0.9921, 0.9563, 0.7648], ["O", 0.9667, 0.1492, 0.4805], ["La", 0.5991, 0.8868, 0.9031], ["O", 0.6449, 0.7, 0.2969], ["La", 0.696, 0.5141, 0.5848], ["La", 0.6617, 0.2922, 0.3674], ["O", 0.6422, 0.2303, 0.0421], ["O", 0.4171, 0.4458, 0.9785], ["O", 0.8012, 0.0, 0.0417], ["O", 0.6212, 0.7103, 0.901], ["O", 0.5701, 0.1951, 0.4995], ["O", 0.1039, 0.6816, 0.5581], ["La", 0.2462, 0.579, 0.2428], ["Ba", 0.3612, 0.045, 0.6783], ["O", 0.415, 0.6623, 0.225], ["O", 0.4827, 0.2227, 0.7467], ["O", 0.8829, 0.4386, 0.228], ["O", 0.1054, 0.0639, 0.0936], ["O", 0.3253, 0.5029, 0.3973], ["O", 0.3112, 0.9242, 0.2538], ["La", 0.9326, 0.0858, 0.1386], ["O", 0.7419, 0.9574, 0.5289], ["Ba", 0.4139, 0.1015, 0.3828], ["La", 0.996, 0.347, 0.8702], ["O", 0.3798, 0.675, 0.5252], ["Ba", 0.1453, 0.8656, 0.1637], ["Ba", 0.2776, 0.8328, 0.4527], ["La", 0.8533, 0.0205, 0.3944], ["O", 0.6843, 0.4645, 0.993], ["La", 0.9918, 0.7468, 0.4039], ["O", 0.201, 0.9263, 0.6251], ["O", 0.7998, 0.1719, 0.2533], ["O", 0.8015, 0.3986, 0.4563], ["La", 0.4873, 0.5915, 0.3975], ["O", 0.3089, 0.4054, 0.6831], ["Ba", 0.6248, 0.0631, 0.6593], ["O", 0.6454, 0.4177, 0.2256], ["La", 0.0065, 0.5489, 0.1335], ["O", 0.1263, 0.4311, 0.2158], ["O", 0.0123, 0.199, 0.7349], ["O", 0.1616, 0.6396, 0.0758], ["O", 0.1547, 0.7213, 0.3201], ["La", 0.0531, 0.0377, 0.6081], ["Ba", 0.4732, 0.6962, 0.7093], ["La", 0.7762, 0.554, 0.3258], ["Ba", 0.7842, 0.8185, 0.1652], ["O", 0.9698, 0.9035, 0.5116], ["Ba", 0.838, 0.8289, 0.6646], ["O", 0.5723, 0.4377, 0.4605], ["O", 0.9038, 0.6684, 0.2449], ["O", 0.2474, 0.1672, 0.7746], ["La", 0.9759, 0.5409, 0.6281], ["Ba", 0.1201, 0.0873, 0.8914], ["O", 0.165, 0.3209, 0.9414], ["La", 0.8515, 0.0667, 0.8619]]}, "structure_after_r2scan": {"lattice_angstrom": [[12.851, 0.558, 0.371], [0.558, 12.039, -0.478], [0.371, -0.478, 12.453]], "sites_fractional": [["La", 0.6677, 0.0792, 0.1542], ["La", 0.4506, 0.3487, 0.6268], ["O", 0.543, 0.4882, 0.7192], ["O", 0.9235, 0.1989, 0.0047], ["Ba", 0.5783, 0.6141, 0.0779], ["O", 0.4876, 0.8921, 0.7611], ["La", 0.4982, 0.3333, 0.1544], ["O", 0.7359, 0.9521, 0.8021], ["Ba", 0.613, 0.3553, 0.8695], ["La", 0.3364, 0.3069, 0.9086], ["O", 0.965, 0.9133, 0.2576], ["O", 0.2336, 0.7516, 0.783], ["Ba", 0.8647, 0.302, 0.6638], ["La", 0.4444, 0.887, 0.2024], ["O", 0.031, 0.4165, 0.7588], ["O", 0.7081, 0.9422, 0.2887], ["O", 0.3772, 0.2279, 0.07], ["Ba", 0.1529, 0.5726, 0.8556], ["O", 0.3222, 0.2229, 0.5612], ["O", 0.5581, 0.9509, 0.0783], ["La", 0.2102, 0.5162, 0.4039], ["O", 0.807, 0.5235, 0.7071], ["O", 0.588, 0.6797, 0.5174], ["O", 0.8601, 0.6543, 0.4781], ["O", 0.7531, 0.1993, 0.7781], ["O", 0.944, 0.444, 0.0069], ["O", 0.4574, 0.9018, 0.3975], ["O", 0.0963, 0.4007, 0.5177], ["La", 0.6278, 0.8359, 0.422], ["O", 0.5495, 0.1975, 0.2736], ["Ba", 0.9771, 0.3071, 0.3739], ["La", 0.1164, 0.7781, 0.662], ["La", 0.7978, 0.3498, 0.0943], ["La", 0.1723, 0.3059, 0.6571], ["Ba", 0.2221, 0.184, 0.16], ["Ba", 0.8459, 0.5865, 0.8921], ["O", 0.9977, 0.671, 0.7404], ["O", 0.9924, 0.936, 0.7502], ["O", 0.9322, 0.1499, 0.502], ["La", 0.6044, 0.8838, 0.8981], ["O", 0.6378, 0.6937, 0.2731], ["La", 0.6697, 0.5331, 0.5992], ["La", 0.664, 0.2938, 0.3901], ["O", 0.6517, 0.2407, 0.058], ["O", 0.4352, 0.4563, 0.0184], ["O", 0.8256, 0.9894, 0.0434], ["O", 0.686, 0.7318, 0.9614], ["O", 0.5709, 0.2037, 0.5217], ["O", 0.0905, 0.6503, 0.5149], ["La", 0.2944, 0.5589, 0.127], ["Ba", 0.3634, 0.0543, 0.6917], ["O", 0.3737, 0.7264, 0.1505], ["O", 0.4714, 0.2309, 0.768], ["O", 0.8923, 0.4207, 0.237], ["O", 0.1176, 0.0248, 0.0591], ["O", 0.3762, 0.4781, 0.2734], ["O", 0.2943, 0.9894, 0.2473], ["La", 0.9479, 0.066, 0.1362], ["O", 0.7349, 0.9411, 0.5269], ["Ba", 0.4237, 0.121, 0.402], ["La", 0.0452, 0.299, 0.9071], ["O", 0.3423, 0.6438, 0.4842], ["Ba", 0.1605, 0.8357, 0.1501], ["Ba", 0.2737, 0.8316, 0.4226], ["La", 0.8462, 0.0128, 0.3996], ["O", 0.7145, 0.4735, 0.9946], ["La", 0.9936, 0.7401, 0.3772], ["O", 0.2109, 0.9447, 0.6053], ["O", 0.815, 0.1617, 0.2675], ["O", 0.7917, 0.4082, 0.473], ["La", 0.4957, 0.5762, 0.3771], ["O", 0.2834, 0.4117, 0.741], ["Ba", 0.6315, 0.0816, 0.6757], ["O", 0.6392, 0.434, 0.2571], ["La", 0.0368, 0.5082, 0.1485], ["O", 0.1354, 0.4028, 0.2661], ["O", 0.9982, 0.1718, 0.7562], ["O", 0.1441, 0.6419, 0.0552], ["O", 0.1626, 0.6632, 0.2944], ["La", 0.0415, 0.0433, 0.6059], ["Ba", 0.4194, 0.7013, 0.6862], ["La", 0.7813, 0.5582, 0.3313], ["Ba", 0.7932, 0.8014, 0.1406], ["O", 0.9767, 0.8945, 0.509], ["Ba", 0.839, 0.8201, 0.6539], ["O", 0.5479, 0.4394, 0.4837], ["O", 0.9051, 0.6547, 0.2363], ["O", 0.2258, 0.1769, 0.8241], ["La", 0.9691, 0.5406, 0.6052], ["Ba", 0.1585, 0.9838, 0.8646], ["O", 0.1782, 0.3862, 0.0022], ["La", 0.858, 0.0715, 0.8622]]}, "run_times": ["r²SCAN and HSE06 on the channel's crystal in our DFT code (8 atoms): 44 s on 16 vCPUs (Intel Xeon).", "melt, quench and vibrations of the glass with PET-MAD, 6 runs (92 atoms): 1,150 to 1,596 s each on 4 vCPUs (AMD EPYC).", "r²SCAN relaxation of the glass in our DFT code, 6 runs (92 atoms): 134 to 683 s each on 16 vCPUs (AMD EPYC, Intel Xeon).", "levels of the glass in our DFT code, once with HSE06 and twice with dielectric-dependent PBE0, 6 runs (92 atoms): 277 to 799 s each on 16 vCPUs (AMD EPYC, Intel Xeon).", "melt and quench of the insulator on the channel with PET-MAD, 10 runs (212 atoms): 581 to 972 s each on 16 vCPUs (AMD EPYC, Intel Xeon).", "r²SCAN relaxation of the stack in our DFT code, 10 runs (212 atoms): 430 to 1,170 s each on 16 vCPUs (AMD EPYC, Intel Xeon)."]}